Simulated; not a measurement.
{"formula": "Gd6UO12", "space_group": "R-3", "property": "Mössbauer parameters", "of": {"nucleus": "155Gd"}, "method": {"name": "r²SCAN", "program": "dft", "known_error": "In our tests its isomer shifts missed 17 measured ones by 0.02 mm/s on average, of a range of 0.7."}, "notes": ["The parameters are for atoms at rest. Velocities are for the γ ray of 86.5 keV. The coupling is eQVzz, for the ground level's tabulated quadrupole moment Q of +1270 mb (Stone, IAEA, INDC(NDS)-0833, 2021).", "The isomer shift is against a source in SmPd₃, from the density at the nucleus by a straight line that is fitted to the measured shifts of 17 sites. Thirteen of those sites are in closely related silicides, and none is in an oxide. In our tests on three metals, Vzz was 0.4 to 1.6 times the measured one.", "Spin–orbit coupling is left out, which can move the gradients at and beside Gd and U. In our tests it moved some heavy elements' by next to nothing, and Bi's in Bi₂Se₃ by over half.", "The gradients are those of the magnetic state, whose order, uneven filling of the orbitals or slight distortion can give a site a gradient or an asymmetry that the structure's symmetry forbids.", "The remaining notes are on the crystal's structure and ground state.", "The gap in r²SCAN is typically 20 to 30% too narrow, by our tests.", "With spin–orbit coupling a gap in r²SCAN is usually too narrow, so it needn't be nearer the real one than the gap without.", "r²SCAN can choose the wrong magnetic order, or give one to a crystal that really has none."], "structure": {"cell": {"a": 10.075, "c": 9.522}, "sites": [["Gd", "18f", 0.0399, 0.2524, 0.6427], ["U", "3a", 0, 0, 0], ["O", "18f", 0.0321, 0.2217, 0.3991], ["O", "18f", 0.0378, 0.1947, 0.8889]], "relaxed_in": "r²SCAN", "starting_structure": "a guess, made by putting other elements into another crystal's structure, and relaxing or resizing it with learned potentials"}, "values": {"sites": {"Gd": {"isomer_shift_mm_per_s": 0.53, "quadrupole_coupling_mm_per_s": -9.16, "Vzz_1e21_V_per_m2": -20.8, "asymmetry": 0.36, "Vzz_axis": "towards a neighbouring O"}}}, "ground_state": {"method": "r²SCAN", "program": "dft", "energy_above_hull_meV_per_atom": 0, "magnetic_order": "antiferromagnetic"}, "notes_on_the_results": {"notes": ["No hyperfine field is given, since in our tests at Eu and Gd its contact part was 3 to 8 times the whole measured field."]}, "run_times": {"this_property": ["r²SCAN single point with electric field gradients (19 atoms, 160 k-points, spin-polarised): 68 s on 16 vCPUs (Intel Xeon)."]}}